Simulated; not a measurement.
{"series": "Core levels after adsorption of imidazole on Ru(0001)", "what_changes": "how the surface is ended", "about": "These values are gathered from the members' own records, and the series may have further members that aren't given here. A pair of members is compared in the methods that have both. The methods disagree on it if two put it in opposite orders, each by more than any stated margin, and it's otherwise too close to tell if one is within that margin. Signs are counted likewise. A percentage is null where the mean size is within the margin. Agreement between methods doesn't show that they're right.", "quantities": [{"quantity": "N 1s binding energy from the Fermi level, in eV", "methods_and_checks": ["Plane-wave PAW DFT in VASP 6.6.1, as the difference of total energies with and without a core hole, corrected on a surface for the hole's periodic images. Each functional takes the same structure, which r²SCAN+rVV10 in our DFT code relaxed, mostly from a learned potential's proposal. Each element's binding energies are tied to one measured line, so the functionals' agreement on their size shows little, and it's their changes between members that test them. The runs have a frozen core, and on our test molecules r²SCAN's 2p shifts of Al, Si, P and S were on average 6 to 7% larger than all-electron PySCF's, by up to 0.6 eV, and some metals' were off by as large a share or more. A small shift whose initial- and final-state parts nearly cancel can be off by a larger one. A member with unlike atoms of an element gives the sort that its note names. Unless the quantity names an element, that atom can be of another element from one member to the next, as the one that binds comes first. Outside metals each face has its own zero, its vacuum level, so a change of binding energy between faces includes that of their potentials, and spectra wouldn't show it as it stands. Members can differ in their site and coverage, and their own records have the known errors."], "members": [{"member": "bare Ru(0001)", "note": "1s of N in imidazole, bonded to H and 2 C, and to Ru of the surface; its sort is unchecked against measurements", "r²SCAN": 400.18, "RPBE": 400.19, "PBEsol": 400.29}, {"member": "Ru(0001), with a quarter layer of O in hcp hollows (2×2)", "note": "1s of N in imidazole, bonded to 2 C, and to Ru of the surface; its sort is unchecked against measurements", "r²SCAN": 399.48, "RPBE": 399.45, "PBEsol": 399.56}]}, {"quantity": "shift from free imidazole's N bonded to H and 2 C, in eV", "methods_and_checks": ["Plane-wave PAW DFT in VASP 6.6.1, as the difference of total energies with and without a core hole, corrected on a surface for the hole's periodic images. Each functional takes the same structure, which r²SCAN+rVV10 in our DFT code relaxed, mostly from a learned potential's proposal. Each element's binding energies are tied to one measured line, so the functionals' agreement on their size shows little, and it's their changes between members that test them. The runs have a frozen core, and on our test molecules r²SCAN's 2p shifts of Al, Si, P and S were on average 6 to 7% larger than all-electron PySCF's, by up to 0.6 eV, and some metals' were off by as large a share or more. A small shift whose initial- and final-state parts nearly cancel can be off by a larger one. A member with unlike atoms of an element gives the sort that its note names. Unless the quantity names an element, that atom can be of another element from one member to the next, as the one that binds comes first. Outside metals each face has its own zero, its vacuum level, so a change of binding energy between faces includes that of their potentials, and spectra wouldn't show it as it stands. Members can differ in their site and coverage, and their own records have the known errors."], "members": [{"member": "bare Ru(0001)", "note": "1s of N in imidazole, bonded to H and 2 C, and to Ru of the surface; counted from free imidazole's N bonded to H and 2 C; its sort is unchecked against measurements", "r²SCAN": -1.51, "RPBE": -1.57, "PBEsol": -1.33}, {"member": "Ru(0001), with a quarter layer of O in hcp hollows (2×2)", "note": "1s of N in imidazole, bonded to H and 2 C; counted from free imidazole's N bonded to H and 2 C; its own record has a doubt; its sort is unchecked against measurements. With a hole in every cell the work function is under 2 eV, so the species probably draws too many electrons.", "r²SCAN": -0.25, "RPBE": -0.36, "PBEsol": -0.24}], "agreement": {"margin": 0.1, "all methods": {"on_each_member's_sign": {"agree": 2, "disagree": 0}, "on_each_pair's_order": {"agree": 1, "disagree": 0}}, "RPBE against r²SCAN": {"on_each_member's_sign": {"agree": 2, "disagree": 0}, "on_each_pair's_order": {"agree": 1, "disagree": 0}, "mean_difference": -0.085, "mean_absolute_difference_as_percent_of_the_mean_size": 9.7, "mean_absolute_difference_in_changes_between_members_as_percent_of_their_mean_size": 4.0}, "PBEsol against r²SCAN": {"on_each_member's_sign": {"agree": 2, "disagree": 0}, "on_each_pair's_order": {"agree": 1, "disagree": 0}, "mean_difference": 0.095, "mean_absolute_difference_as_percent_of_the_mean_size": 10.8, "mean_absolute_difference_in_changes_between_members_as_percent_of_their_mean_size": 13.5}}}, {"quantity": "C 1s binding energy from the Fermi level, in eV", "methods_and_checks": ["Plane-wave PAW DFT in VASP 6.6.1, as the difference of total energies with and without a core hole, corrected on a surface for the hole's periodic images. Each functional takes the same structure, which r²SCAN+rVV10 in our DFT code relaxed, mostly from a learned potential's proposal. Each element's binding energies are tied to one measured line, so the functionals' agreement on their size shows little, and it's their changes between members that test them. The runs have a frozen core, and on our test molecules r²SCAN's 2p shifts of Al, Si, P and S were on average 6 to 7% larger than all-electron PySCF's, by up to 0.6 eV, and some metals' were off by as large a share or more. A small shift whose initial- and final-state parts nearly cancel can be off by a larger one. A member with unlike atoms of an element gives the sort that its note names. Unless the quantity names an element, that atom can be of another element from one member to the next, as the one that binds comes first. Outside metals each face has its own zero, its vacuum level, so a change of binding energy between faces includes that of their potentials, and spectra wouldn't show it as it stands. Members can differ in their site and coverage, and their own records have the known errors."], "members": [{"member": "bare Ru(0001)", "note": "1s of C in imidazole, bonded to H and 2 N, and to Ru of the surface; its sort is unchecked against measurements", "r²SCAN": 285.85, "RPBE": 285.82, "PBEsol": 285.94}, {"member": "Ru(0001), with a quarter layer of O in hcp hollows (2×2)", "note": "1s of C in imidazole, bonded to H and 2 N; its sort is unchecked against measurements", "r²SCAN": 286.0, "RPBE": 285.91, "PBEsol": 285.96}], "agreement": {"margin": 0.1, "all methods": {"on_each_member's_sign": {"agree": 2, "disagree": 0}, "on_each_pair's_order": {"agree": 0, "disagree": 0, "too_close_to_tell": 1}}, "RPBE against r²SCAN": {"on_each_member's_sign": {"agree": 2, "disagree": 0}, "on_each_pair's_order": {"agree": 0, "disagree": 0, "too_close_to_tell": 1}, "mean_difference": -0.06, "mean_absolute_difference_as_percent_of_the_mean_size": 0.0, "mean_absolute_difference_in_changes_between_members_as_percent_of_their_mean_size": 40.0}, "PBEsol against r²SCAN": {"on_each_member's_sign": {"agree": 2, "disagree": 0}, "on_each_pair's_order": {"agree": 0, "disagree": 0, "too_close_to_tell": 1}, "mean_difference": 0.025, "mean_absolute_difference_as_percent_of_the_mean_size": 0.0, "mean_absolute_difference_in_changes_between_members_as_percent_of_their_mean_size": 86.7}}}, {"quantity": "shift from free imidazole's C bonded to H and 2 N, in eV", "methods_and_checks": ["Plane-wave PAW DFT in VASP 6.6.1, as the difference of total energies with and without a core hole, corrected on a surface for the hole's periodic images. Each functional takes the same structure, which r²SCAN+rVV10 in our DFT code relaxed, mostly from a learned potential's proposal. Each element's binding energies are tied to one measured line, so the functionals' agreement on their size shows little, and it's their changes between members that test them. The runs have a frozen core, and on our test molecules r²SCAN's 2p shifts of Al, Si, P and S were on average 6 to 7% larger than all-electron PySCF's, by up to 0.6 eV, and some metals' were off by as large a share or more. A small shift whose initial- and final-state parts nearly cancel can be off by a larger one. A member with unlike atoms of an element gives the sort that its note names. Unless the quantity names an element, that atom can be of another element from one member to the next, as the one that binds comes first. Outside metals each face has its own zero, its vacuum level, so a change of binding energy between faces includes that of their potentials, and spectra wouldn't show it as it stands. Members can differ in their site and coverage, and their own records have the known errors."], "members": [{"member": "bare Ru(0001)", "note": "1s of C in imidazole, bonded to H and 2 N, and to Ru of the surface; counted from free imidazole's C bonded to H and 2 N; its sort is unchecked against measurements", "r²SCAN": -1.03, "RPBE": -1.09, "PBEsol": -0.84}, {"member": "Ru(0001), with a quarter layer of O in hcp hollows (2×2)", "note": "1s of C in imidazole, bonded to H and 2 N; counted from free imidazole's C bonded to H and 2 N; its sort is unchecked against measurements", "r²SCAN": -0.71, "RPBE": -0.85, "PBEsol": -0.68}], "agreement": {"margin": 0.1, "all methods": {"on_each_member's_sign": {"agree": 2, "disagree": 0}, "on_each_pair's_order": {"agree": 1, "disagree": 0}}, "RPBE against r²SCAN": {"on_each_member's_sign": {"agree": 2, "disagree": 0}, "on_each_pair's_order": {"agree": 1, "disagree": 0}, "mean_difference": -0.1, "mean_absolute_difference_as_percent_of_the_mean_size": 11.5, "mean_absolute_difference_in_changes_between_members_as_percent_of_their_mean_size": 25.0}, "PBEsol against r²SCAN": {"on_each_member's_sign": {"agree": 2, "disagree": 0}, "on_each_pair's_order": {"agree": 1, "disagree": 0}, "mean_difference": 0.11, "mean_absolute_difference_as_percent_of_the_mean_size": 12.6, "mean_absolute_difference_in_changes_between_members_as_percent_of_their_mean_size": 50.0}}}, {"quantity": "shift from free imidazole's N bonded to 2 C, in eV", "methods_and_checks": ["Plane-wave PAW DFT in VASP 6.6.1, as the difference of total energies with and without a core hole, corrected on a surface for the hole's periodic images. Each functional takes the same structure, which r²SCAN+rVV10 in our DFT code relaxed, mostly from a learned potential's proposal. Each element's binding energies are tied to one measured line, so the functionals' agreement on their size shows little, and it's their changes between members that test them. The runs have a frozen core, and on our test molecules r²SCAN's 2p shifts of Al, Si, P and S were on average 6 to 7% larger than all-electron PySCF's, by up to 0.6 eV, and some metals' were off by as large a share or more. A small shift whose initial- and final-state parts nearly cancel can be off by a larger one. A member with unlike atoms of an element gives the sort that its note names. Unless the quantity names an element, that atom can be of another element from one member to the next, as the one that binds comes first. Outside metals each face has its own zero, its vacuum level, so a change of binding energy between faces includes that of their potentials, and spectra wouldn't show it as it stands. Members can differ in their site and coverage, and their own records have the known errors."], "members": [{"member": "bare Ru(0001)", "note": "1s of N in imidazole, bonded to 2 C, and to Ru of the surface; counted from free imidazole's N bonded to 2 C; its sort is unchecked against measurements", "r²SCAN": -1.18, "RPBE": -1.26, "PBEsol": -1.01}, {"member": "Ru(0001), with a quarter layer of O in hcp hollows (2×2)", "note": "1s of N in imidazole, bonded to 2 C, and to Ru of the surface; counted from free imidazole's N bonded to 2 C; its sort is unchecked against measurements", "r²SCAN": 0.36, "RPBE": 0.22, "PBEsol": 0.42}], "agreement": {"margin": 0.1, "all methods": {"on_each_member's_sign": {"agree": 2, "disagree": 0}, "on_each_pair's_order": {"agree": 1, "disagree": 0}}, "RPBE against r²SCAN": {"on_each_member's_sign": {"agree": 2, "disagree": 0}, "on_each_pair's_order": {"agree": 1, "disagree": 0}, "mean_difference": -0.11, "mean_absolute_difference_as_percent_of_the_mean_size": 14.3, "mean_absolute_difference_in_changes_between_members_as_percent_of_their_mean_size": 3.9}, "PBEsol against r²SCAN": {"on_each_member's_sign": {"agree": 2, "disagree": 0}, "on_each_pair's_order": {"agree": 1, "disagree": 0}, "mean_difference": 0.115, "mean_absolute_difference_as_percent_of_the_mean_size": 14.9, "mean_absolute_difference_in_changes_between_members_as_percent_of_their_mean_size": 7.1}}}, {"quantity": "shift from free imidazole's C bonded to H, C and N, in eV", "methods_and_checks": ["Plane-wave PAW DFT in VASP 6.6.1, as the difference of total energies with and without a core hole, corrected on a surface for the hole's periodic images. Each functional takes the same structure, which r²SCAN+rVV10 in our DFT code relaxed, mostly from a learned potential's proposal. Each element's binding energies are tied to one measured line, so the functionals' agreement on their size shows little, and it's their changes between members that test them. The runs have a frozen core, and on our test molecules r²SCAN's 2p shifts of Al, Si, P and S were on average 6 to 7% larger than all-electron PySCF's, by up to 0.6 eV, and some metals' were off by as large a share or more. A small shift whose initial- and final-state parts nearly cancel can be off by a larger one. A member with unlike atoms of an element gives the sort that its note names. Unless the quantity names an element, that atom can be of another element from one member to the next, as the one that binds comes first. Outside metals each face has its own zero, its vacuum level, so a change of binding energy between faces includes that of their potentials, and spectra wouldn't show it as it stands. Members can differ in their site and coverage, and their own records have the known errors."], "members": [{"member": "bare Ru(0001)", "note": "1s of C in imidazole, bonded to H, N and C, and to Ru of the surface; counted from free imidazole's C bonded to H, C and N (the one at 290.84 eV in r²SCAN, 1.37 and 1.37 Å from its heavy neighbours); its sort is unchecked against measurements. Of its like atoms that share a line, only the one with the hole gives the shift. They differ in the gas, so a step to another member can include a change of atom.", "r²SCAN": -0.88, "RPBE": -0.97, "PBEsol": -0.73}, {"member": "Ru(0001), with a quarter layer of O in hcp hollows (2×2)", "note": "1s of C in imidazole, bonded to H, C and N; the mean of 1 at -0.35 and 1 at -0.22 in r²SCAN; counted from free imidazole's C bonded to H, C and N (the one at 290.84 eV in r²SCAN, 1.37 and 1.37 Å from its heavy neighbours) and free imidazole's C bonded to H, C and N (the one at 291.27 eV in r²SCAN, 1.37 and 1.37 Å from its heavy neighbours); its own record has a doubt; its sort is unchecked against measurements. With a hole in every cell the work function is under 2 eV, so the species probably draws too many electrons.", "r²SCAN": -0.28, "RPBE": -0.43, "PBEsol": -0.3}], "agreement": {"margin": 0.1, "all methods": {"on_each_member's_sign": {"agree": 2, "disagree": 0}, "on_each_pair's_order": {"agree": 1, "disagree": 0}}, "RPBE against r²SCAN": {"on_each_member's_sign": {"agree": 2, "disagree": 0}, "on_each_pair's_order": {"agree": 1, "disagree": 0}, "mean_difference": -0.12, "mean_absolute_difference_as_percent_of_the_mean_size": 20.7, "mean_absolute_difference_in_changes_between_members_as_percent_of_their_mean_size": 10.0}, "PBEsol against r²SCAN": {"on_each_member's_sign": {"agree": 2, "disagree": 0}, "on_each_pair's_order": {"agree": 1, "disagree": 0}, "mean_difference": 0.065, "mean_absolute_difference_as_percent_of_the_mean_size": 14.7, "mean_absolute_difference_in_changes_between_members_as_percent_of_their_mean_size": 28.3}}}, {"quantity": "shift from the substrate's own line, of a surface atom that the species has changed, in eV", "methods_and_checks": ["Plane-wave PAW DFT in VASP 6.6.1, as the difference of total energies with and without a core hole, corrected on a surface for the hole's periodic images. Each functional takes the same structure, which r²SCAN+rVV10 in our DFT code relaxed, mostly from a learned potential's proposal. Each element's binding energies are tied to one measured line, so the functionals' agreement on their size shows little, and it's their changes between members that test them. The runs have a frozen core, and on our test molecules r²SCAN's 2p shifts of Al, Si, P and S were on average 6 to 7% larger than all-electron PySCF's, by up to 0.6 eV, and some metals' were off by as large a share or more. A small shift whose initial- and final-state parts nearly cancel can be off by a larger one. A member with unlike atoms of an element gives the sort that its note names. Unless the quantity names an element, that atom can be of another element from one member to the next, as the one that binds comes first. Outside metals each face has its own zero, its vacuum level, so a change of binding energy between faces includes that of their potentials, and spectra wouldn't show it as it stands. Members can differ in their site and coverage, and their own records have the known errors."], "members": [{"member": "bare Ru(0001)", "note": "3d5/2 of surface Ru bonded to 9 Ru, and to N and C of the species; its sort is unchecked against measurements", "r²SCAN": -0.2, "RPBE": -0.18, "PBEsol": -0.17}, {"member": "Ru(0001), with a quarter layer of O in hcp hollows (2×2)", "note": "3d5/2 of surface Ru bonded to 9 Ru, and to N of the species; its sort is unchecked against measurements", "r²SCAN": -0.28, "RPBE": -0.25, "PBEsol": -0.23}], "agreement": {"margin": 0.1, "all methods": {"on_each_member's_sign": {"agree": 2, "disagree": 0}, "on_each_pair's_order": {"agree": 0, "disagree": 0, "too_close_to_tell": 1}}, "RPBE against r²SCAN": {"on_each_member's_sign": {"agree": 2, "disagree": 0}, "on_each_pair's_order": {"agree": 0, "disagree": 0, "too_close_to_tell": 1}, "mean_difference": 0.025, "mean_absolute_difference_as_percent_of_the_mean_size": 10.4, "mean_absolute_difference_in_changes_between_members_as_percent_of_their_mean_size": null}, "PBEsol against r²SCAN": {"on_each_member's_sign": {"agree": 2, "disagree": 0}, "on_each_pair's_order": {"agree": 0, "disagree": 0, "too_close_to_tell": 1}, "mean_difference": 0.04, "mean_absolute_difference_as_percent_of_the_mean_size": 16.7, "mean_absolute_difference_in_changes_between_members_as_percent_of_their_mean_size": null}}}]}